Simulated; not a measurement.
{"formula": "CsUNpO6", "space_group": "Imma", "property": "Mössbauer parameters", "of": {"nucleus": "237Np"}, "method": {"name": "r²SCAN", "program": "dft", "known_error": "In our tests its isomer shifts missed 6 measured ones by 6 mm/s on average, of a range of 92."}, "notes": ["The parameters are for atoms at rest. They are calculated with harder PAW data than usual. Velocities are for the γ ray of 59.54 keV. They are calculated without the U, on the structure and in the magnetic order that r²SCAN+U gave. The coupling is eQVzz, for the ground level's tabulated quadrupole moment Q of +3886 mb (Stone, IAEA, INDC(NDS)-0833, 2021).", "The isomer shift is against NpAl₂, from the density at the nucleus by a straight line that is fitted to the measured shifts of 6 sites. So few sites, of which only one is in a metal, make the known error itself unsure. The one of Np(VI) was missed by 16 mm/s when it was left out of the fit. We haven't compared this nucleus's calculated couplings with measured ones.", "Spin–orbit coupling is left out, which can move the gradients at and beside U and Np. In our tests it moved some heavy elements' by next to nothing, and Bi's in Bi₂Se₃ by over half.", "The gradients are those of the magnetic state, whose order, uneven filling of the orbitals or slight distortion can give a site a gradient or an asymmetry that the structure's symmetry forbids.", "The remaining notes are on the crystal's structure and ground state.", "The ground state's moments on neptunium are the spins alone, without the orbital moments that spin–orbit coupling brings. The real moments on neptunium, and their order, may be quite different, or they may vanish.", "In our tests on UO₂, CeO₂ and CeF₃, the gap in r²SCAN+U was about 1 to 3 eV too narrow (against the measured gaps in Chen and Kaltsoyannis, J. Phys. Chem. C 126, 11426, 2022; Lukens et al., Chemical Science, 2023; and Itoh et al., Journal of Luminescence, 2009).", "With spin–orbit coupling a gap in r²SCAN+U is usually too narrow, so it needn't be nearer the real one than the gap without.", "r²SCAN+U can choose the wrong magnetic order, or give one to a crystal that really has none."], "caution": "The crystal's structure or ground state is in some doubt; see the notes after the results.", "values": {"sites": {"Np": {"isomer_shift_mm_per_s": -38, "quadrupole_coupling_mm_per_s": null}}}, "structure": {"cell": {"a": 7.789, "b": 7.96, "c": 11.255}, "sites": [["Cs", "4e", 0, 0.25, 0.6197], ["U", "4a", 0, 0, 0], ["Np", "4c", 0.25, 0.25, 0.25], ["O", "4e", 0, 0.25, 0.3183], ["O", "4e", 0, 0.25, 0.9363], ["O", "16j", 0.1885, 0.0578, 0.1217]], "relaxed_in": "r²SCAN+U (U = 1 eV on uranium and 1 eV on Np)", "starting_structure": "a calculated one from the Alexandria database"}, "ground_state": {"method": "r²SCAN+U", "program": "dft", "energy_above_hull_meV_per_atom": 34, "magnetic_order": "antiferromagnetic"}, "notes_on_the_results": {"notes": ["At Np the calculation gives a quadrupole coupling eQVzz of −14.21 mm/s, from Vzz = −7.26 along b and η = 0.11, with Vzz in 10²¹ V/m².", "No quadrupole coupling is given as a value, since the f shell may be partly filled, and this calculation can't be relied on for which of its orbitals are filled.", "No hyperfine field is given, since at Np it usually comes mostly from the 5f electrons' orbital moment, which needs spin–orbit coupling.", "The remaining notes are on the crystal's structure and ground state.", "The electrons with a U may settle in several states, and this is the lowest that a search found in this cell.", "The ground state's band edges weren't searched for again with spin–orbit coupling, so its gap with that may be too wide."]}, "run_times": {"this_property": ["r²SCAN single point, 2 runs (36 atoms, spin-polarised): 76 s (15 k-points) and 3.3 min (64 k-points) on 16 vCPUs (Intel Xeon).", "r²SCAN single point with electric field gradients (36 atoms, 64 k-points, spin-polarised, 800 eV cutoff): 14 min on 16 vCPUs (Intel Xeon).", "Together these used 5.0 vCPU-hours."]}}